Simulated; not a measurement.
{"formula": "FeTe2", "space_group": "Pnnm", "property": "the band gap in LAK, TASK, mTASK or HLE17, semilocal stand-ins for a hybrid", "method": {"name": "a meta-GGA made for gaps, starting from the crystal as relaxed in r²SCAN", "program": "VASP 6.6.1", "settings": {"functional": "mTASK"}, "run_in": "mTASK", "in_general": "Each meta-GGA is self-consistent on the ground state's structure and magnetic order, without spin–orbit coupling. In our tests against measured gaps, mean errors for s–p semiconductors and wide-gap insulators were: TASK +0.1 and −0.5 eV, mTASK +0.4 and +0.5, LAK −0.2 and −2.4, HLE17 −0.3 and −1.7, and r²SCAN −0.6 and −2.5. All were low for oxides with empty d shells, and TASK averaged −0.7 in oxides and fluorides. VASP gives the levels, and our own scripts find the band edges. Any check in GPAW calls Libxc through a wrapper of our own for LAK and HLE17, and makes some of its PAW files afresh."}, "values": {"band_gap_in_mTASK_in_eV": 0.67, "excess_of_the_least_direct_gap_over_the_band_gap_in_mTASK_in_eV": 0.44}, "structure": {"cell": {"a": 5.246, "b": 6.246, "c": 3.88}, "sites": [["Fe", "2a", 0, 0, 0], ["Te", "4g", 0.2241, 0.363, 0]], "relaxed_in": "r²SCAN", "starting_structure": "a calculated one from the Materials Project"}, "notes_on_the_results": {"notes": ["Band gap in mTASK, by VASP, on the structure that r²SCAN gave: 0.67 eV, indirect, from a point near k = (0.29, 0, 0) to the zone-boundary point k = (0, 0.5, 0.5). The least direct gap is 1.11 eV, at a point near k = (0.19, 0, 0). Here k is in the reciprocal axes of the conventional cell.", "Band gap in r²SCAN itself, by our DFT code in the ground state: 0.43 eV, indirect, from a point near k = (0.29, 0, 0) to the zone-boundary point k = (0, 0.5, 0.5)."]}, "run_times": {"this_calculation": ["VASP, mTASK ground state and band-edge search (6 atoms, 144 k-points): 3.0 min on 16 vCPUs (Intel Xeon)."]}}